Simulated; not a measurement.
{"material": "amorphous As₃₉Sb₁₆Ge₈Te₃₇", "nominal_atomic_percent": {"As": 39.0, "Ge": 8.0, "Sb": 16.0, "Te": 37.0}, "how_its_cells_were_made": "A learned potential (a NEP) cooled 6 melts of about 100 atoms (starting temperature 1200 K) at 0.7 K/ps, under 0.3 GPa, and another, PET-MAD, annealed them. VASP, in r²SCAN+rVV10 without spin, then relaxed each glass's atoms and volume at 0 K. The melts were cooled under a load, which was chosen to bring six trial glasses near their measured densities. So fast a quench leaves more disorder than a real glass has, and the composition may really crystallise or unmix.", "cell": "Number 2 of 6. One cell's values scatter about the glass's.", "atoms_in_the_cell": {"As": 40, "Ge": 8, "Sb": 16, "Te": 38}, "structure": {"method": "A learned potential's quench, last relaxed in r²SCAN+rVV10 by our DFT code.", "cubic_cell_side_angstrom": 14.681, "positions_angstrom": {"As": [[13.8, 12.52, 7.28], [9.52, 9.44, 0.72], [5.66, 13.13, 12.96], [8.23, 3.91, 5.74], [1.26, 9.01, 3.45], [2.79, 11.2, 1.06], [10.21, 8.21, 9.14], [10.83, 9.26, 12.14], [6.84, 9.03, 9.86], [11.7, 13.24, 10.15], [2.96, 5.72, 7.55], [3.66, 7.44, 0.78], [1.84, 11.58, 13.49], [8.52, 9.79, 8.16], [10.94, 10.9, 13.99], [10.05, 6.98, 6.95], [11.02, 5.29, 0.7], [10.74, 3.87, 8.74], [11.28, 12.48, 3.95], [10.62, 5.02, 10.96], [4.0, 9.77, 8.01], [7.42, 11.49, 13.53], [2.84, 3.39, 13.68], [8.1, 8.39, 6.14], [10.94, 8.92, 4.29], [6.35, 5.38, 4.86], [7.57, 6.82, 3.11], [13.22, 14.46, 8.64], [12.53, 3.94, 12.13], [8.72, 8.01, 12.76], [1.7, 8.93, 1.01], [9.52, 12.74, 13.14], [4.86, 13.74, 0.53], [6.36, 6.8, 6.88], [7.0, 5.44, 1.02], [8.73, 5.11, 7.9], [8.36, 7.13, 10.44], [12.77, 10.61, 4.5], [0.18, 2.81, 6.92], [2.31, 1.82, 7.66]], "Ge": [[8.96, 5.87, 14.09], [12.79, 5.77, 13.74], [4.1, 7.74, 6.58], [5.02, 13.71, 6.97], [7.17, 1.51, 7.69], [3.29, 7.78, 4.24], [0.58, 5.25, 7.16], [0.29, 11.35, 9.12]], "Sb": [[4.56, 11.64, 3.74], [11.05, 2.85, 14.1], [0.58, 14.6, 11.01], [12.73, 14.01, 14.33], [2.58, 5.59, 10.24], [14.56, 6.67, 3.34], [9.94, 12.93, 6.24], [4.16, 10.98, 12.29], [2.6, 6.1, 13.37], [4.16, 3.46, 6.47], [2.32, 13.52, 6.75], [11.46, 1.34, 2.93], [5.38, 8.82, 13.95], [11.73, 8.22, 1.75], [5.89, 1.61, 0.51], [11.37, 0.69, 6.78]], "Te": [[1.06, 12.64, 2.47], [9.88, 4.95, 3.97], [13.43, 10.51, 1.9], [10.0, 14.15, 0.65], [1.87, 14.18, 13.57], [13.64, 11.92, 11.36], [0.29, 5.24, 0.42], [6.22, 11.56, 6.02], [5.51, 8.66, 3.1], [13.54, 6.8, 6.05], [5.32, 6.72, 12.07], [8.99, 10.33, 3.17], [14.45, 5.48, 9.65], [11.72, 11.0, 7.74], [8.03, 3.27, 2.1], [7.96, 11.17, 10.93], [2.54, 8.63, 10.17], [5.6, 0.93, 5.23], [3.18, 14.28, 3.85], [13.65, 1.86, 0.43], [5.17, 2.55, 12.64], [6.67, 12.7, 2.13], [2.48, 2.29, 10.2], [13.23, 14.3, 4.33], [13.11, 8.28, 13.14], [3.63, 2.93, 1.48], [14.67, 8.73, 9.11], [12.05, 0.59, 11.86], [8.57, 3.95, 12.24], [0.58, 2.4, 4.37], [2.49, 12.78, 9.68], [2.37, 5.36, 3.81], [9.63, 1.5, 9.12], [5.81, 3.65, 8.71], [9.15, 0.68, 4.49], [2.18, 10.62, 6.33], [6.06, 14.26, 9.23], [12.58, 3.61, 4.23]]}}, "density": {"method": "The volume that VASP's r²SCAN+rVV10 gave after the learned potential's quench.", "known_error": "It was about 4% under the measured density in 32 chalcogenide glasses and films.", "g_per_cm3": 5.44}, "thermal_conductivity": {"method": "Calculated by the harmonic theory of Allen and Feldman, in r²SCAN+rVV10 without spin, by our plane-wave PAW DFT code. That relaxed the cell's atoms again at its volume, to 0.003 eV/Å, and found its force constants by perturbation theory, at 300 eV and Γ. They were interpolated to 4×4×4 wavevectors. The long-ranged forces of the Born charges are left out in this cell, where the filled and empty levels at that k-point, which may be a defect's, lie within 0.5 eV, and the levels there are smeared by 0.05 eV. A mode's diffusivity sums its couplings to the others by the heat flux, and we gave that sum's delta function a Gaussian's standard deviation of 0.33 meV, which is four spacings of the lower half of the modes. The modes have Bose–Einstein statistics, and the structure is frozen at every temperature. Anharmonicity, the long free paths of sound waves, any electrons' heat and a film's interfaces are left out.", "known_error": "It usually reads low, and it failed its check on changes. For about 35 chalcogenide glasses and films at room temperature, it gave a median of about 0.75 of the measured value, and 0.6 to 1.15 for eight in ten. Most bulk selenides read about 0.7, as did Ge₂Sb₂Te₅, the best-measured film, while one laboratory's films and two Te-rich glasses mostly read high. It followed the changes among bulk Ge–Ga–Se glasses, but among like tellurides it did worse than assuming none. Other temperatures are unchecked, and many such glasses soften or crystallise below 600 K.", "at_300_k_w_per_m_k": 0.15, "along_x_y_and_z_at_300_k_w_per_m_k": [0.128, 0.163, 0.159], "by_temperature_w_per_m_k": {"100 K": 0.139, "150 K": 0.146, "200 K": 0.148, "250 K": 0.149, "300 K": 0.15, "400 K": 0.151, "500 K": 0.151, "600 K": 0.151}}, "run_times": ["r²SCAN+rVV10 relaxation, perturbation theory and Allen–Feldman sums in our DFT code (102 atoms): 2,988 s on 16 vCPUs (AMD EPYC)."]}